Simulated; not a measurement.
{"formula": "VPd9Ag2", "space_group": "P4/mmm", "property": "relaxed structure and formation energy", "method": {"name": "r²SCAN", "program": "dft", "known_error": "On magnetic metals in our tests, it missed measured formation enthalpies by 0.08 eV per atom and volumes by 2% on average. Its competing phases and elements may have used any of our builds. Put on one zero, their energies agreed within 0.13 meV per atom in nine of ten, but about one magnetic run in fifty ended in another state."}, "notes": ["A learned potential took the relaxation's first steps, and DFT finished it. No distortion of lower symmetry was looked for, except any that an order of spins or orbitals brings, so the crystal may be unstable against one.", "The hull is built from a list of measured and predicted phases of these elements, in the same method. Most of those were relaxed by a learned potential and then loosely by DFT, which in a few left the potential's cell as it was.", "In our tests the cohesive energies of 22 transition metals missed by 0.4 eV per atom on average, and a compound carries its elements' errors in proportion.", "The states at the Fermi level are averaged over about 0.1 eV.", "A label such as Pd1 counts that element's sites, in the structure's order.", "The formation energy is relative to bcc V, fcc Pd (ferromagnetic in r²SCAN, unlike the real metal; the moments lower that metal by about 10 meV per Pd atom) and fcc Ag.", "Our list of phases has no other structure of this formula, so none was compared.", "r²SCAN can give a metal moments that are too large, or that the real one lacks, and can choose the wrong order."], "structure": {"cell": {"a": 3.922, "c": 11.814}, "sites": [["V", "1a", 0, 0, 0], ["Pd", "1c", 0.5, 0.5, 0], ["Pd", "2e", 0, 0.5, 0.5], ["Pd", "2h", 0.5, 0.5, 0.3282], ["Pd", "4i", 0, 0.5, 0.1577], ["Ag", "2g", 0, 0, 0.3313]], "relaxed_in": "r²SCAN", "before_relaxation": {"source": "a calculated one from the Alexandria database", "space_group": "P4/mmm", "cell": {"a": 3.958, "c": 11.887}, "sites": [["V", "1a", 0, 0, 0], ["Pd", "1c", 0.5, 0.5, 0], ["Pd", "2e", 0, 0.5, 0.5], ["Pd", "2h", 0.5, 0.5, 0.3271], ["Pd", "4i", 0, 0.5, 0.1551], ["Ag", "2g", 0, 0, 0.3303]]}}, "values": {"formation_energy_eV_per_atom": -0.124, "energy_above_hull_meV_per_atom": 26, "cohesive_energy_eV_per_atom": 4.07, "band_gap_eV": 0.0, "states_at_fermi_level_per_eV_per_atom": 1.07, "unenhanced_sommerfeld_coefficient_mJ_per_K2_per_mol_of_atoms": 2.53, "density_g_per_cm3": 11.19, "volume_Å3_per_atom": 15.15, "magnetic_order": "antiferromagnetic", "kind_of_order_is_decided_in_this_method": true, "net_moment_μB_per_formula_unit": 0.0, "dimensions_of_bonding": 3, "is_polar": false, "nearest_neighbours_Å": {"Pd–Pd": 2.71, "V–Pd": 2.71, "Pd–Ag": 2.77}, "neighbours": {"V": "12 Pd (8 at 2.71 and 4 at 2.77 Å) [cuboctahedron]", "Pd1": "8 Pd at 2.71 Å and 4 V at 2.77 Å [cuboctahedron]", "Pd2": "8 Pd (4 at 2.77 and 4 at 2.82 Å) and 4 Ag at 2.80 Å [cuboctahedron]", "Pd3": "4 Ag at 2.77 Å and 8 Pd (4 at 2.81 and 4 at 2.82 Å) [cuboctahedron]", "Pd4": "2 V at 2.71 Å, 8 Pd (2 at 2.71, 4 at 2.77 and 2 at 2.81 Å) and 2 Ag at 2.84 Å [cuboctahedron]", "Ag": "12 Pd (4 at 2.77, 4 at 2.80 and 4 at 2.84 Å) [cuboctahedron]"}, "shortest_distances_of_other_pairs_Å": {"V–Ag": 3.91, "V–V": 3.92, "Ag–Ag": 3.92}, "lowest_mixture_of_other_formulas": [{"formula": "VPd8", "space_group": "I4/mmm", "share_of_atoms": 0.5, "formation_energy_eV_per_atom": -0.173, "structure_is_by_analogy": true}, {"formula": "PdAg", "space_group": "R-3m", "share_of_atoms": 0.333, "formation_energy_eV_per_atom": -0.076, "structure_is_from": "the Materials Project"}, {"formula": "VPd5", "space_group": "Cmmm", "share_of_atoms": 0.167, "formation_energy_eV_per_atom": -0.224, "structure_is_from": "Alexandria"}], "energy_above_that_mixture_meV_per_atom": 26}, "run_times": {"relaxation_and_ground_state": ["The learned potential PET-OMat, first guess at the structure, which DFT may not use (12 atoms): 8 s on 4 vCPUs (Intel Xeon).", "r²SCAN single point, 3 runs (12 atoms): from 23 s (50 k-points, spin-polarised) to 60 s (256 k-points, spin-polarised, light settings) on 4 vCPUs (Intel Xeon), summing to 1.8 min.", "r²SCAN single point, 7 runs (spin-polarised): from 9 s (24 atoms, 128 k-points, light settings) to 1.9 min (24 atoms, 294 k-points) on 16 vCPUs, summing to 4.2 min.", "r²SCAN relaxation (12 atoms, 196 k-points, spin-polarised, 5 steps): 10 s on 16 vCPUs (AMD EPYC).", "r²SCAN single point with band energies (24 atoms, 294 k-points, bands at 72 k-points, spin-polarised): 91 s on 16 vCPUs (Intel Xeon).", "Together these used 1.7 vCPU-hours."]}}